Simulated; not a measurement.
{"material": "amorphous SiO₂/largely crystalline HfO₂ with an oxide layer of 75% Po and 25% La", "family": "dipole layers between amorphous silica and largely crystalline hafnia", "design": {"dopant": "La", "codopant": "Po", "share": 75}, "added_cations_1e14_per_cm2": {"La": 1.81, "Po": 5.44}, "method": "Learned potentials made this structure. NEP89 quenched the two films, and PET-MAD relaxed them, and then, with every mass set to 25 u, melted the middle of the stack at 5000 K, held it at 3200 K for 4.5 ps, cooled it to 1400 K in 9 ps and then to 100 K, and relaxed it. r²SCAN at 500 eV (PAW, Γ point, dipole correction) then relaxed it for up to 12 steps, towards 0.12 eV/Å. Atoms tagged 0 stayed where the potentials put them, and those tagged 2 moved as one body. The undoped stacks' and crystalline oxides' values were calculated beforehand in the DFT code, with the same PAW files. A threshold shift is the vacuum step of a blank, which is the same stack with a layer of HfO₂, less this stack's.", "check_against_measurements": "This method missed its check: for six elements, differences between mean shifts were 0.32 V off, where 0.25 was allowed and predicting no change gives 0.44. That supports a large change's direction, and not its size. The other quantities are unchecked. No measured shift was compared for Po.", "limits": "There is no silicon channel, gate metal or fixed charge, and the layer was put at the interface by hand. The potentials have no explicit long-range electrostatics. PET-MAD's energies favour large dipoles more than r²SCAN's do, so it probably exaggerates differences between layers. The slab's free faces can set its gap. The melt's height is fixed by an assumed volume for each oxide, which the added thickness mostly repeats.", "note": "This is one small glass. Its step scatters from glass to glass by 0.6 to 1.2 V, depending on the layer, so only the mean of many is a prediction. A state's shares are as the DFT code divides it among the atoms, and another division would give other shares.", "zero_of_the_shifts": "The blank only adds HfO₂ to HfO₂, which should shift nothing, yet its vacuum step lies 0.26 ± 0.05 V from that of the stack with no layer, for an unknown cause. So the zero of these shifts is unsure by about that much, and those from the blank were mostly more negative than the measured ones.", "threshold_shift_of_all_cells_V": {"mean": -0.697, "standard_error": 0.066, "cells": 127, "mean_from_the_stack_with_no_layer": -0.438}, "r2SCAN": {"vacuum_step_hafnia_less_silica_eV": 0.521, "slab_gap_eV": 3.2, "highest_filled_state_shares": {"O": 0.95, "Si": 0.0, "Hf": 0.04, "La": 0.0, "Po": 0.0}, "lowest_empty_state_shares": {"O": 0.52, "Si": 0.03, "Hf": 0.01, "La": 0.01, "Po": 0.43}, "threshold_shift_V": -1.917, "largest_force_left_eV_per_angstrom": 0.458, "dopants": {"La": {"effective_coordination_number": 4.95, "oxygen_bond_angstrom": 2.383, "share_of_its_oxygens_on_Si": 0.36, "share_of_its_oxygens_on_Hf": 0.45}, "Po": {"effective_coordination_number": 3.72, "oxygen_bond_angstrom": 2.07, "share_of_its_oxygens_on_Si": 0.23, "share_of_its_oxygens_on_Hf": 0.55}}, "Si_O_Si_bridges": 43, "oxygens_on_one_Si": 10, "O_O_bonds": 0}, "structure_from_the_learned_potentials": {"cell_angstrom": [10.5, 10.5, 30.0], "elements": "O O Si O Si O O O O O Si Si O O O O O O O Si O O Si O O O O O Si O O O O Si O Si O Si O O Si O O O Si O O O Si O Si Si Si Si Si O O O O O O O O O Si Si Si Si O Si O Si O O O Hf O O O O O O O Hf Hf O O O O O Hf Hf O O O O O O Hf Hf O O Hf O Hf O O Hf Hf O Hf Hf O O Hf O Hf O O Hf O O O O O O Hf O Hf O O Hf O O O Hf O Hf Hf O O Hf Hf O O O O O O La O O O Po Po La Po O Po Po O O Po O O O O", "tags": "11101100100001111100010011001010101110101001101101000000001100000111111121221212111222211121221111211111122112211222122221212222112211121122211211111111111111111111111", "positions_angstrom": [[6.376, 3.286, 18.456], [10.236, 4.744, 9.748], [1.364, 0.854, 9.497], [2.556, 7.418, 8.904], [1.938, 5.229, 12.872], [7.548, 1.685, 13.522], [2.048, 0.667, 8.077], [3.734, 3.728, 6.144], [1.343, 9.739, 10.01], [0.396, 8.59, 7.86], [4.088, 7.032, 8.554], [5.14, 9.681, 7.025], [4.251, 5.845, 7.466], [3.971, 9.442, 11.32], [5.872, 9.295, 13.162], [9.597, 0.07, 14.714], [0.24, 7.361, 10.181], [1.792, 5.381, 14.439], [7.866, 5.01, 7.755], [4.957, 4.532, 6.828], [5.914, 10.472, 8.226], [8.309, 10.449, 9.379], [1.022, 4.642, 8.718], [4.654, 8.32, 7.764], [5.649, 0.968, 11.677], [6.41, 9.11, 10.497], [7.579, 8.41, 8.055], [7.849, 2.363, 8.494], [8.56, 2.544, 12.554], [9.134, 9.117, 5.983], [4.068, 3.009, 20.071], [1.551, 3.405, 7.806], [7.101, 4.338, 10.095], [1.189, 8.236, 9.208], [9.33, 3.482, 15.75], [10.164, 5.98, 10.831], [5.592, 0.721, 19.156], [7.139, 3.821, 8.574], [3.27, 6.028, 12.215], [9.204, 5.132, 5.612], [5.426, 8.178, 17.121], [6.347, 9.361, 5.95], [3.873, 10.435, 6.352], [2.218, 4.635, 9.821], [5.492, 9.875, 11.637], [7.524, 7.031, 5.868], [2.146, 3.665, 12.344], [10.374, 1.472, 9.362], [2.306, 0.413, 6.494], [2.291, 1.928, 10.343], [7.704, 5.474, 6.206], [7.001, 9.549, 9.05], [0.225, 5.644, 5.999], [2.143, 3.384, 6.264], [7.676, 8.526, 6.43], [5.615, 3.677, 8.045], [6.231, 4.824, 5.8], [2.024, 1.841, 5.76], [4.704, 6.497, 9.943], [8.446, 2.004, 11.037], [0.423, 7.21, 5.543], [0.58, 5.734, 7.593], [1.295, 9.807, 5.828], [1.266, 4.502, 5.435], [0.193, 8.676, 6.268], [4.527, 5.562, 11.263], [7.392, 5.107, 11.465], [8.749, 1.478, 9.56], [7.874, 4.049, 12.588], [4.881, 9.657, 14.419], [4.287, 3.938, 10.963], [2.722, 3.423, 10.832], [9.199, 6.871, 22.731], [7.292, 8.244, 20.257], [7.45, 9.624, 24.504], [5.702, 8.335, 24.124], [3.892, 0.168, 20.998], [2.204, 4.351, 22.541], [7.838, 5.304, 16.91], [3.953, 1.941, 24.563], [0.505, 3.006, 20.671], [4.212, 7.08, 16.968], [5.373, 9.231, 15.874], [9.206, 3.092, 24.129], [0.451, 0.507, 23.03], [5.707, 4.343, 22.544], [0.455, 1.941, 24.558], [6.028, 3.136, 15.307], [9.216, 2.748, 18.92], [8.59, 7.892, 15.082], [9.2, 8.336, 24.123], [9.13, 9.246, 20.441], [3.947, 9.625, 24.498], [7.451, 7.183, 24.551], [3.954, 5.408, 20.866], [2.376, 0.401, 18.924], [3.927, 8.162, 20.756], [0.516, 0.278, 20.819], [7.451, 5.752, 23.024], [7.5, 1.56, 19.252], [7.421, 2.984, 20.744], [1.965, 2.895, 18.62], [5.551, 9.564, 20.425], [0.544, 5.521, 20.876], [2.229, 9.423, 20.428], [3.948, 7.185, 24.55], [3.951, 4.38, 24.496], [9.209, 4.103, 20.463], [0.428, 1.586, 19.165], [0.447, 9.626, 24.495], [3.95, 5.754, 23.024], [7.415, 3.199, 16.672], [7.483, 5.516, 20.852], [7.455, 1.939, 24.565], [3.952, 0.507, 23.036], [0.453, 4.382, 24.492], [3.861, 6.869, 19.212], [5.705, 9.594, 22.546], [2.202, 6.873, 22.726], [5.706, 3.089, 24.131], [2.204, 1.621, 22.742], [7.439, 0.202, 20.891], [5.701, 6.867, 22.734], [9.34, 8.031, 18.715], [2.199, 9.597, 22.54], [9.204, 4.346, 22.541], [2.204, 3.093, 24.127], [5.704, 1.618, 22.749], [2.202, 4.167, 20.348], [0.73, 9.047, 16.599], [9.202, 1.622, 22.745], [7.453, 0.504, 23.037], [0.63, 8.183, 13.795], [1.731, 0.494, 13.155], [9.289, 5.529, 19.07], [2.2, 8.337, 24.12], [0.15, 1.132, 17.052], [5.831, 4.297, 20.325], [0.45, 5.756, 23.019], [7.456, 4.38, 24.499], [9.195, 9.596, 22.544], [7.628, 6.721, 18.892], [0.477, 6.79, 19.2], [0.452, 7.186, 24.546], [2.25, 5.579, 18.911], [9.205, 0.178, 19.026], [8.604, 6.192, 11.264], [0.306, 6.191, 16.983], [10.046, 2.553, 13.052], [2.072, 7.4, 15.925], [0.424, 8.226, 20.692], [4.962, 8.735, 18.59], [5.706, 5.901, 19.03], [5.589, 2.291, 13.448], [9.405, 5.58, 15.659], [0.668, 1.926, 14.819], [3.837, 1.782, 18.446], [3.436, 8.887, 14.2], [2.229, 9.22, 12.49], [9.456, 9.935, 16.869], [4.642, 0.774, 14.456], [0.562, 5.719, 12.132], [9.266, 8.922, 13.57], [6.946, 7.763, 17.31], [7.664, 1.323, 17.176], [5.979, 5.714, 11.995], [2.141, 8.059, 18.818]]}, "structure_after_r2SCAN": {"cell_angstrom": [10.5, 10.5, 30.0], "elements": "O O Si O Si O O O O O Si Si O O O O O O O Si O O Si O O O O O Si O O O O Si O Si O Si O O Si O O O Si O O O Si O Si Si Si Si Si O O O O O O O O O Si Si Si Si O Si O Si O O O Hf O O O O O O O Hf Hf O O O O O Hf Hf O O O O O O Hf Hf O O Hf O Hf O O Hf Hf O Hf Hf O O Hf O Hf O O Hf O O O O O O Hf O Hf O O Hf O O O Hf O Hf Hf O O Hf Hf O O O O O O La O O O Po Po La Po O Po Po O O Po O O O O", "tags": "11101100100001111100010011001010101110101001101101000000001100000111111121221212111222211121221111211111122112211222122221212222112211121122211211111111111111111111111", "positions_angstrom": [[6.606, 2.661, 18.492], [10.229, 4.712, 9.723], [1.382, 0.825, 9.512], [2.556, 7.418, 8.904], [1.994, 5.127, 12.832], [7.657, 1.527, 13.496], [2.048, 0.667, 8.077], [3.734, 3.728, 6.144], [1.349, 9.715, 10.014], [0.396, 8.59, 7.86], [4.088, 7.032, 8.554], [5.14, 9.681, 7.025], [4.251, 5.845, 7.466], [4.042, 9.286, 11.282], [5.961, 8.944, 13.11], [9.536, -0.383, 14.641], [0.248, 7.326, 10.173], [1.874, 5.253, 14.392], [7.866, 5.01, 7.755], [4.957, 4.532, 6.828], [5.914, 10.472, 8.226], [8.31, 10.456, 9.341], [1.022, 4.642, 8.718], [4.654, 8.32, 7.764], [5.747, 0.741, 11.79], [6.488, 8.993, 10.466], [7.579, 8.41, 8.055], [7.849, 2.363, 8.494], [8.626, 2.456, 12.553], [9.134, 9.117, 5.983], [4.333, 2.314, 20.201], [1.551, 3.405, 7.806], [7.123, 4.322, 10.097], [1.189, 8.236, 9.208], [9.512, 3.008, 15.785], [10.195, 5.93, 10.827], [5.983, -0.029, 19.091], [7.139, 3.821, 8.574], [3.308, 5.96, 12.176], [9.204, 5.132, 5.612], [5.662, 7.582, 17.068], [6.347, 9.361, 5.95], [3.873, 10.435, 6.352], [2.227, 4.615, 9.806], [5.555, 9.659, 11.651], [7.524, 7.031, 5.868], [2.221, 3.587, 12.291], [10.395, 1.454, 9.367], [2.306, 0.413, 6.494], [2.351, 1.889, 10.306], [7.704, 5.474, 6.206], [7.001, 9.549, 9.05], [0.225, 5.644, 5.999], [2.143, 3.384, 6.264], [7.676, 8.526, 6.43], [5.615, 3.677, 8.045], [6.231, 4.824, 5.8], [2.024, 1.841, 5.76], [4.728, 6.477, 9.926], [8.454, 1.982, 11.016], [0.423, 7.21, 5.543], [0.58, 5.734, 7.593], [1.295, 9.807, 5.828], [1.266, 4.502, 5.435], [0.193, 8.676, 6.268], [4.576, 5.513, 11.234], [7.428, 5.032, 11.498], [8.765, 1.475, 9.545], [7.91, 3.955, 12.603], [5.021, 9.228, 14.429], [4.341, 3.904, 10.879], [2.778, 3.387, 10.783], [9.446, 6.197, 22.668], [7.523, 7.599, 20.2], [7.696, 8.95, 24.442], [5.949, 7.661, 24.062], [4.111, -0.418, 20.794], [2.45, 3.677, 22.479], [8.034, 4.82, 16.9], [4.2, 1.267, 24.501], [0.731, 2.307, 20.644], [4.49, 6.448, 16.893], [5.546, 8.649, 15.816], [9.452, 2.418, 24.067], [0.698, -0.167, 22.968], [5.954, 3.669, 22.482], [0.702, 1.267, 24.496], [6.168, 2.691, 15.42], [9.454, 2.121, 18.858], [8.702, 7.312, 14.882], [9.447, 7.662, 24.061], [9.399, 8.598, 20.396], [4.193, 8.951, 24.436], [7.697, 6.51, 24.489], [4.196, 4.757, 20.794], [2.431, -0.389, 18.836], [4.147, 7.509, 20.678], [0.69, -0.428, 20.767], [7.698, 5.078, 22.962], [7.769, 0.919, 19.268], [7.675, 2.318, 20.738], [2.265, 2.173, 18.651], [5.845, 8.854, 20.369], [0.775, 4.824, 20.806], [2.425, 8.696, 20.36], [4.195, 6.512, 24.488], [4.198, 3.707, 24.434], [9.461, 3.45, 20.42], [0.662, 0.923, 19.122], [0.694, 8.952, 24.433], [4.196, 5.08, 22.962], [7.618, 2.666, 16.74], [7.734, 4.864, 20.775], [7.702, 1.265, 24.503], [4.198, -0.167, 22.974], [0.7, 3.708, 24.43], [4.096, 6.182, 19.135], [5.952, 8.92, 22.484], [2.449, 6.2, 22.664], [5.952, 2.415, 24.069], [2.451, 0.947, 22.68], [7.738, -0.471, 20.861], [5.948, 6.194, 22.672], [9.573, 7.387, 18.679], [2.445, 8.923, 22.478], [9.45, 3.672, 22.479], [2.451, 2.419, 24.064], [5.951, 0.944, 22.687], [2.441, 3.486, 20.322], [0.765, 8.486, 16.441], [9.449, 0.948, 22.683], [7.7, -0.17, 22.975], [0.693, 7.979, 13.598], [1.911, 0.268, 13.149], [9.523, 4.863, 19.001], [2.447, 7.664, 24.058], [0.291, 0.541, 16.979], [6.07, 3.663, 20.308], [0.697, 5.082, 22.957], [7.702, 3.706, 24.437], [9.442, 8.923, 22.482], [7.865, 6.079, 18.81], [0.699, 6.089, 19.132], [0.698, 6.512, 24.484], [2.485, 4.89, 18.864], [9.426, -0.476, 18.959], [8.646, 6.122, 11.31], [0.524, 5.62, 16.934], [10.113, 2.423, 13.043], [2.293, 6.998, 16.014], [0.682, 7.522, 20.63], [5.138, 8.118, 18.524], [5.944, 5.268, 18.977], [5.68, 1.952, 13.586], [9.581, 5.084, 15.657], [0.633, 1.45, 14.822], [4.062, 0.916, 18.739], [3.537, 8.544, 14.188], [2.331, 8.983, 12.501], [9.523, 9.403, 16.817], [4.868, 0.35, 14.565], [0.618, 5.616, 12.089], [9.265, 8.499, 13.474], [7.197, 7.24, 17.278], [7.91, 0.771, 17.105], [6.013, 5.659, 11.999], [2.361, 7.371, 18.674]]}, "run_times": ["melt and quench of 2 cells with the learned potential PET-MAD, 64 runs (167 atoms): 2,121 to 5,614 s each on 4 vCPUs (AMD EPYC, Intel Xeon).", "r²SCAN relaxation, 128 runs (167 atoms): 525 to 2,650 s each on 16 vCPUs (AMD EPYC, Intel Xeon).", "HSE06 single point, 4 runs (167 atoms): 605 to 1,013 s each on 16 vCPUs (AMD EPYC)."]}